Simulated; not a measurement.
{"property": "formation energy and charge levels of a defect in a 2D semiconductor or insulator", "host": "monolayer BiOCl (matlockite type)", "formula": "BiOCl", "defect": "F on a site of O", "symbol": "F_O", "series": ["Atoms on a site of O, in monolayer BiOCl, with what is put in changing", "Monolayers with F on the site of an anion, with the host changing"], "method": "Plane-wave PAW DFT in our DFT code, on a free-standing monolayer that repeats only in its plane, with no symmetry and no vibrations. r²SCAN+rVV10 made 76 rough relaxations in a cell of 54 sites at one k-point, from different sites, remade bonds, random moves and net spins, and from the lowest neutral shapes among 120 relaxations in a learned potential. The search had no starts from the learned potential PET-MAD. In 3,051 other cases its starts gave a neutral form over 0.1 eV (4% of a typical gap) below the other first starts' in 1.0%, and such a form of another defect in 2.4%. That test covered only neutral states. r²SCAN+rVV10 relaxed the lowest few at each charge in the main cell of 150 sites at Γ, and HSE06, which has no dispersion here, relaxed the lowest few of those, and each charge's shape at the next. r²SCAN+rVV10 also tried HSE06's lowest. rev-vdW-DF2 relaxed only r²SCAN+rVV10's lowest, or failing that HSE06's. Each of these three functionals has its own lattice, which is held. Forces were brought under 0.025 eV/Å. The charges from −2 to +2 were tried. The screened hybrid is a single point on HSE06's structure. It is r²SCAN with a share of exact exchange that follows the sheet's calculated screening, from 16% at short range to 100% at long range. Spin–orbit coupling is only in the values that name it, which are single points with any moment along the normal. Each listed charge's lowest state in the main cell was tested by our DFT code's search for lower electronic states. A charged cell is corrected to a lone defect by our own form of the dielectric-slab correction (after Komsa and others, Phys. Rev. X 4, 031044), with r²SCAN+rVV10's static polarisabilities and the far atoms' potentials. The large cell has 294 sites.", "lab_check_and_known_error": "This kind missed its lab check for levels, sites and ionisation energies, and passed it for the type of doping. The levels were measured by tunnelling in Mo and W dichalcogenides on substrates, while these sheets are free, and are themselves uncertain by 0.1 to 0.35 eV. With spin–orbit shifts added, HSE06's one-electron levels missed 21 measured depths by 0.30 eV on average (14% of the gap, against a mark of 10%), mostly by being shallower, and ordered 87% of clearly different pairs rightly. Its charge transition levels missed 12 by 0.29 eV (15%), the screened hybrid's by 0.27 (14%), and both ordered only 55% rightly. HSE06 had the measured type of doping in 24 of 26 cases, and the site, shape or spin in 10 of 14, some of them measured on thicker crystals, and two hosts' ionisation energies missed by 3% on average. Before doubtful measurements were set aside those were 25 of 29, 10 of 15 and, for three hosts, 6%. No formation energy was checked against a measurement. In r²SCAN+rVV10, and mostly in Mo and W dichalcogenides, a cell about twice as large moved formation energies and levels by 0.02 eV on average (under 1% of the mean energy or gap), though a shallow carrier's can move by 0.2. In that functional VASP repeated 49 formation energies to 0.02 eV on average (0.7% of their mean size), and 99 levels to under 0.01 eV (0.3% of the gap). In 59 cases from across this kind, a search with three times the starts found an HSE06 state that was over 0.1 eV lower (4% of a typical gap) at 10 of 195 charges, by up to 0.85 eV, though at none in a Mo or W dichalcogenide.", "definitions": "A defect counts as named while its guests stay near their sites and no other atom leaves its own by most of a bond. Other defects of the same atoms, such as swaps, weren't searched in full. Charge transition levels are thermodynamic, between the lowest shapes and spins found at each charge, and include the weakly screened energy of charging a sheet in vacuum. Of the band gaps, only the screened hybrid's and G₀W₀'s have that energy too, so a level just beyond another method's edge (a negative depth) can be inside a free sheet's gap. The screened hybrid's depths can be a few tenths of an eV too large, as its gap is mostly wider than G₀W₀'s and lacks spin–orbit coupling. A substrate or a dielectric would narrow the gap, and make donors and acceptors shallower. A carrier spreads over the cell if its mean weight on the outer half of the atoms is over 60% of that on all. A charge that is only such a carrier isn't counted, and a method that doesn't hold a charge has no value for its levels. A defect that is positive at mid-gap acts as a donor, and one that is negative as an acceptor, while a neutral one may still be a deep trap. There two charges are given where a level lies within 0.1 eV, and a neutral defect's spread carrier counts as given up. The screening length is 2π times the in-plane polarisability. One-electron levels are Kohn–Sham eigenvalues above that method's valence band, aligned by the far atoms with no charge correction. They're among the ten bands on either side of the last filled one, less those that spread over the cell. Without spin or spin–orbit coupling each holds two electrons. HSE06's solid reservoirs have r²SCAN+rVV10's cells, which are scaled to its own minimum unless they hold layers, chains or molecules. In a limit that is rich in one of the host's elements, the monolayer sets the other's, and no further compound is considered. A method in which the monolayer is unstable against its elements has no such limits. Heights count from the bent sheet, and nearest atoms are in Å from the defect's middle, with z along the normal. Moments are Hirshfeld's. A small v is a vacancy.", "notes": ["At the charge +2, r²SCAN+rVV10 didn't hold a further hole at the defect.", "At the charge -2, r²SCAN+rVV10 didn't hold a further electron at the defect.", "In HSE06 the charge -1 is stable over less than 0.15 eV, which is within the method's error."], "host_values": {"lattice_constants_Å": {"HSE06": [3.855], "r²SCAN+rVV10": [3.851], "rev-vdW-DF2": [3.877]}, "bonds_in_HSE06_Å": {"Bi–O": [2.3], "Bi–Cl": [3.06]}, "band_gap_eV": {"HSE06": 3.77, "screened hybrid": 4.93, "r²SCAN+rVV10": 3.2, "rev-vdW-DF2": 2.75, "r²SCAN+rVV10 with spin–orbit coupling": 2.85, "G₀W₀ from r²SCAN, on HSE06's structure": 4.82}, "valence_band_from_the_vacuum_eV": {"HSE06": -8.18, "screened hybrid": -8.81, "r²SCAN+rVV10": -7.71, "rev-vdW-DF2": -7.66, "r²SCAN+rVV10 with spin–orbit coupling": -7.74}, "static_screening_length_in_r²SCAN+rVV10_Å": 226.0, "carriers_trapped_by_the_perfect_sheet": {"about": "In the same cells and methods, the sheet with no defect was searched for a pair of holes or of electrons that traps itself, from joined atoms and broken bonds, and in HSE06 for a single carrier, from a few distortions. A positive depth means that they are lower trapped than in the band, and a negative one that the state is metastable. No barrier to trapping was calculated, and none of this was checked against a measurement.", "states": [{"carriers": "two electrons", "structure_in_HSE06": "Of the host's atoms, these have drawn together: Bi–Bi from 3.86 to 3.00 Å. Of the host's atoms, these have drawn apart: Bi–O from 2.30 to 2.90 Å and Bi–O from 2.30 to 2.91 Å.", "transition": "(0/-2)", "below_the_conduction_band_eV": {"HSE06": -0.48, "screened hybrid": 0.02, "r²SCAN+rVV10": -0.71}}, {"carriers": "a hole", "structure_in_HSE06": "No bond is made or broken. The largest moment is 0.16 μB, on Bi.", "transition": "(+1/0)", "above_the_valence_band_eV": {"HSE06": -0.05, "screened hybrid": 0.51}}, {"carriers": "two holes", "structure_in_HSE06": "One O lies 1.30 Å sideways from a site of O, with 1 O at 1.45 Å and 2 Bi at 2.29 Å. From it, that site's other neighbours are 3 O at 3.00 (×2) and 3.87 Å and 2 Bi at 3.45 Å.", "transition": "(+2/0)", "above_the_valence_band_eV": {"HSE06": 0.07, "screened hybrid": 0.5, "r²SCAN+rVV10": -0.53}}]}, "formation_energy_eV_per_formula_unit": {"HSE06": -3.67, "r²SCAN+rVV10": -4.31, "rev-vdW-DF2": -4.11}}, "formation_energy_when_neutral_eV": {"caution": "Some of these results are doubtful; see the notes after them.", "from F₂ gas and O₂ gas": {"HSE06": 0.42, "r²SCAN+rVV10": 0.39, "rev-vdW-DF2": 0.18, "r²SCAN+rVV10 in the large cell": 0.4}, "notes_on_the_results": {"caution": ["A carrier spreads over the cell, so this value depends on the cell's size. In r²SCAN+rVV10 it moves by +0.58 eV from Γ to the zone's boundary."]}}, "charge_with_the_Fermi_level_at_mid_gap": {"HSE06": "+1", "screened hybrid": "+1", "r²SCAN+rVV10": "+1", "rev-vdW-DF2": "+1"}, "charges_stable_within_the_gap": {"HSE06": [1, 0, -1], "screened hybrid": [1, -1]}, "charge_transition_levels": [{"transition": "(+1/0)", "caution": "Some of these results are doubtful; see the notes after them.", "from_the_vacuum_eV": {"HSE06": -4.57, "screened hybrid": -4.48, "r²SCAN+rVV10": -4.65, "rev-vdW-DF2": -5.04, "r²SCAN+rVV10 with spin–orbit coupling": -4.99, "r²SCAN+rVV10 in the large cell": -4.63}, "above_the_valence_band_eV": {"HSE06": 3.61, "screened hybrid": 4.33, "r²SCAN+rVV10": 3.06, "rev-vdW-DF2": 2.62, "r²SCAN+rVV10 with spin–orbit coupling": 2.75, "r²SCAN+rVV10 in the large cell": 3.08}, "below_the_conduction_band_eV": {"HSE06": 0.16, "screened hybrid": 0.6, "r²SCAN+rVV10": 0.13, "rev-vdW-DF2": 0.13, "r²SCAN+rVV10 with spin–orbit coupling": 0.1, "r²SCAN+rVV10 in the large cell": 0.12}, "notes_on_the_results": {"caution": ["A carrier spreads over the cell, so this is a shallow, band-like level whose depth is mostly set by the cell's size, above all in the screened hybrid. In r²SCAN+rVV10 it moves by +0.58 eV from Γ to the zone's boundary. In the screened hybrid the charge 0 is never the lowest (negative U)."]}}, {"transition": "(0/-1)", "caution": "Some of these results are doubtful; see the notes after them.", "from_the_vacuum_eV": {"HSE06": -4.47, "screened hybrid": -4.48, "r²SCAN+rVV10": -4.16, "rev-vdW-DF2": -4.18, "r²SCAN+rVV10 with spin–orbit coupling": -4.55, "r²SCAN+rVV10 in the large cell": -4.19}, "above_the_valence_band_eV": {"HSE06": 3.71, "screened hybrid": 4.33, "r²SCAN+rVV10": 3.55, "rev-vdW-DF2": 3.48, "r²SCAN+rVV10 with spin–orbit coupling": 3.19, "r²SCAN+rVV10 in the large cell": 3.52}, "below_the_conduction_band_eV": {"HSE06": 0.06, "screened hybrid": 0.6, "r²SCAN+rVV10": -0.35, "rev-vdW-DF2": -0.72, "r²SCAN+rVV10 with spin–orbit coupling": -0.34, "r²SCAN+rVV10 in the large cell": -0.33}, "notes_on_the_results": {"caution": ["A carrier spreads over the cell at one of the two charges, so this value depends on the cell's size. In r²SCAN+rVV10 it moves by -0.58 eV from Γ to the zone's boundary. In the screened hybrid the charge 0 is never the lowest (negative U)."]}}, {"transition": "(+1/-1)", "from_the_vacuum_eV": {"HSE06": -4.52, "screened hybrid": -4.48, "r²SCAN+rVV10": -4.4, "rev-vdW-DF2": -4.61, "r²SCAN+rVV10 with spin–orbit coupling": -4.77, "r²SCAN+rVV10 in the large cell": -4.41}, "above_the_valence_band_eV": {"HSE06": 3.66, "screened hybrid": 4.33, "r²SCAN+rVV10": 3.31, "rev-vdW-DF2": 3.05, "r²SCAN+rVV10 with spin–orbit coupling": 2.97, "r²SCAN+rVV10 in the large cell": 3.3}, "below_the_conduction_band_eV": {"HSE06": 0.11, "screened hybrid": 0.6, "r²SCAN+rVV10": -0.11, "rev-vdW-DF2": -0.3, "r²SCAN+rVV10 with spin–orbit coupling": -0.12, "r²SCAN+rVV10 in the large cell": -0.1}}], "agreement_of_the_methods": "HSE06, r²SCAN+rVV10 and rev-vdW-DF2 agree on the sign of the formation energy from the elements, and span 0.24 eV, or 57% of the largest. HSE06, screened hybrid, r²SCAN+rVV10 and rev-vdW-DF2 agree on its charge at mid-gap. From the vacuum, the 4 functionals' (+1/0) levels span 0.56 eV, or 15% of HSE06's gap. From the vacuum, the 4 functionals' (0/-1) levels span 0.32 eV, or 8% of HSE06's gap. From the vacuum, the 4 functionals' (+1/-1) levels span 0.21 eV, or 6% of HSE06's gap.", "states": [{"charge": 1, "method": "HSE06", "net_spin_μB": 0, "structure": "One F lies on a site of O, with 4 Bi at 2.46 Å. From it, that site's other neighbours are 4 O at 2.70 Å.", "Bader_charges_e": ["F -0.81"], "one_electron_levels_in_the_gap_eV": {"HSE06": [], "r²SCAN+rVV10 with spin–orbit coupling": []}, "charge_correction_eV": 0.53, "nearest_atoms": ["F 0.00 0.00 0.00", "Bi 0.00 -2.06 1.33", "Bi 2.07 0.00 -1.33", "Bi -2.07 0.00 -1.33", "Bi 0.00 2.07 1.33", "O 1.91 -1.91 0.00", "O 1.91 1.91 0.00", "O -1.91 -1.91 0.00", "O -1.91 1.91 0.00", "Cl -1.93 0.00 2.62", "Cl 0.00 1.93 -2.63", "Cl 1.93 0.00 2.63", "Cl 0.00 -1.93 -2.63", "O 0.00 3.87 0.02", "O 0.00 -3.87 0.03", "O 3.87 0.00 -0.03", "O -3.87 0.00 -0.03", "Bi -1.92 -3.84 -1.26", "Bi 1.92 -3.84 -1.26", "Bi 3.84 -1.92 1.26", "Bi -3.85 -1.92 1.26", "Bi -3.84 1.93 1.26", "Bi -1.92 3.85 -1.26", "Bi 3.85 1.92 1.26", "Bi 1.92 3.85 -1.26"]}, {"charge": 0, "method": "HSE06", "net_spin_μB": 1, "structure": "One F lies on a site of O, with 4 Bi at 2.46 Å. From it, that site's other neighbours are 4 O at 2.70 Å.", "Bader_charges_e": ["F -0.81"], "electrons_spread_over_the_cell": 1, "one_electron_levels_in_the_gap_eV": {"HSE06": [], "r²SCAN+rVV10 with spin–orbit coupling": []}, "nearest_atoms": ["F 0.00 0.00 0.00", "Bi 0.00 -2.06 1.33", "Bi 2.07 0.00 -1.33", "Bi -2.07 0.01 -1.33", "Bi 0.00 2.07 1.33", "O 1.91 -1.91 0.00", "O 1.91 1.91 0.00", "O -1.91 -1.91 0.00", "O -1.91 1.91 0.00", "Cl 0.00 1.93 -2.64", "Cl 0.00 -1.93 -2.64", "Cl 1.93 0.00 2.64", "Cl -1.93 0.00 2.64", "O 0.00 -3.87 0.03", "O 0.00 3.87 0.03", "O 3.87 0.00 -0.03", "O -3.87 0.00 -0.03", "Bi 1.92 -3.84 -1.25", "Bi -1.92 -3.84 -1.25", "Bi 3.84 -1.92 1.26", "Bi -3.84 -1.92 1.26", "Bi -3.84 1.93 1.26", "Bi 3.85 1.92 1.25", "Bi 1.92 3.85 -1.25", "Bi -1.92 3.85 -1.26"]}, {"charge": -1, "method": "HSE06", "net_spin_μB": 0, "structure": "One F lies 1.03 Å along the normal from a site of O, with 2 Bi at 2.23 Å. From it, that site's other neighbours are 4 O at 2.78 (×2) and 2.80 (×2) Å and 2 Bi at 2.83 and 2.85 Å. Of the host's atoms, these have drawn together: Bi–Bi from 3.86 to 3.03 Å. Of the host's atoms, these have drawn apart: Bi–O from 2.30 to 2.78 Å (×2).", "Bader_charges_e": ["F -0.82"], "one_electron_levels_in_the_gap_eV": {"HSE06": ["1.91: filled, 64% on Bi, 20% on Cl, 11% on O, 6% on F"], "r²SCAN+rVV10 with spin–orbit coupling": ["1.55 (×2): filled"]}, "charge_correction_eV": 0.54, "nearest_atoms": ["F 0.00 0.00 -1.06", "Bi 0.00 1.50 1.33", "Bi 0.00 -1.53 1.33", "Bi 2.19 -0.02 -1.47", "Bi -2.19 -0.01 -1.47", "O -1.89 -1.80 -0.08", "O 1.89 -1.80 -0.08", "O 1.90 1.78 -0.08", "O -1.90 1.78 -0.08", "Cl 0.00 2.30 -2.93", "Cl 0.00 -2.32 -2.93", "Cl 1.99 -0.01 2.89", "Cl -1.99 -0.01 2.89", "O 0.00 -3.93 -0.08", "O 0.00 3.90 -0.08", "O 3.92 -0.02 -0.08", "O -3.92 -0.02 -0.08", "Bi 1.84 3.80 -1.28", "Bi -1.84 3.80 -1.28", "Bi -1.84 -3.82 -1.28", "Bi 1.84 -3.82 -1.28", "Bi 3.86 1.93 1.21", "Bi -3.86 1.93 1.21", "Bi 3.86 -1.95 1.21", "Bi -3.86 -1.95 1.21", "Cl 3.94 1.93 -2.75", "Cl -3.94 1.93 -2.75", "Cl -3.94 -1.95 -2.75", "Cl 3.94 -1.95 -2.75"]}], "lowest_neutral_shapes_of_the_search": [{"method": "r²SCAN+rVV10, roughly, in the small cell", "above_the_lowest_eV": 0.0, "net_spin_μB": 1, "structure": "One F lies 0.17 Å along the normal and 0.17 Å sideways from a site of O, with 3 Bi at 2.35 and 2.37 (×2) Å. From it, that site's other neighbours are 4 O at 2.60 (×2), 2.87 and 2.89 Å and 1 Bi at 2.78 Å."}, {"method": "r²SCAN+rVV10, roughly, in the small cell", "above_the_lowest_eV": 0.0, "net_spin_μB": 1, "structure": "One F lies 0.19 Å along the normal and 0.19 Å sideways from a site of O, with 3 Bi at 2.35 (×2) and 2.37 Å. From it, that site's other neighbours are 4 O at 2.59 (×2) and 2.90 (×2) Å and 1 Bi at 2.75 Å."}, {"method": "r²SCAN+rVV10, roughly, in the small cell", "above_the_lowest_eV": 0.08, "net_spin_μB": 1, "structure": "One F lies 0.06 Å along the normal from a site of O, with 3 Bi at 2.38 (×2) and 2.40 Å. From it, that site's other neighbours are 4 O at 2.67 (×2) and 2.83 (×2) Å and 1 Bi at 3.15 Å. Of the host's atoms, these have drawn apart: Bi–O from 2.30 to 3.20 Å, Bi–O from 2.30 to 3.23 Å and Bi–O from 2.30 to 3.24 Å."}, {"method": "r²SCAN+rVV10, roughly, in the small cell", "above_the_lowest_eV": 0.11, "net_spin_μB": 1, "structure": "One F lies 0.05 Å along the normal from a site of O, with 4 Bi at 2.40 (×2), 2.45 and 2.48 Å. From it, that site's other neighbours are 4 O at 2.71 (×2) and 2.75 (×2) Å."}], "run_times": ["r²SCAN+rVV10 single point in our DFT code (54 atoms): 20 s on 4 vCPUs (AMD EPYC).", "r²SCAN+rVV10 rough relaxations of the search, up to eight in turn, in our DFT code, 18 runs (54 atoms): 75 to 4,020 s each on 4 vCPUs (AMD EPYC 9755).", "relaxations with a learned potential, and not DFT (54 atoms): 4 s on one shared H100.", "r²SCAN+rVV10 single point in our DFT code, 5 runs (150 atoms): 66 to 269 s each on 16 vCPUs (AMD EPYC, AMD EPYC 9755).", "r²SCAN+rVV10 relaxation in our DFT code, 12 runs (150 atoms): 190 to 704 s each on 16 vCPUs (AMD EPYC 9755, Intel Xeon 6975P-C, Intel Xeon Platinum 8488C).", "HSE06 single point in our DFT code (150 atoms): 15 s on one H200.", "HSE06 relaxation in our DFT code, 7 runs (150 atoms): 18 to 38 s each on one H100.", "HSE06 search for a lower electronic state in our DFT code, 3 runs (150 atoms): 45 to 54 s each on one H100.", "r²SCAN+rVV10 search for a lower electronic state in our DFT code, 3 runs (150 atoms): 304 to 667 s each on 16 vCPUs (AMD EPYC 9755).", "screened hybrid single point in our DFT code (150 atoms): 45 s on one H200.", "screened hybrid single point with a search for a lower electronic state in our DFT code, 3 runs (150 atoms): 63 to 140 s each on one H100.", "rev-vdW-DF2 single point in our DFT code (150 atoms): 45 s on 16 vCPUs (AMD EPYC).", "rev-vdW-DF2 relaxation with a search for a lower electronic state in our DFT code, 3 runs (150 atoms): 150 to 376 s each on 16 vCPUs (AMD EPYC 9755).", "r²SCAN+rVV10 spin–orbit single point in our DFT code (150 atoms): 15 s on one H200.", "r²SCAN+rVV10 spin–orbit single point with a search for a lower electronic state in our DFT code, 3 runs (150 atoms): 16 to 42 s each on one H100.", "r²SCAN+rVV10 single point in our DFT code (294 atoms): 17 s on one H100.", "r²SCAN+rVV10 relaxation in our DFT code, 3 runs (294 atoms): 28 to 38 s each on one H100."]}